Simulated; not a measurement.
{"formula": "CsK2UF8", "space_group": "I4/mmm", "property": "relaxed structure and formation energy", "method": {"name": "r²SCAN+U (U = 1 eV on uranium)", "program": "dft", "known_error": "On oxides and halides of Ce and uranium in our tests, it missed measured formation enthalpies by 0.04 eV per atom on average."}, "notes": ["A learned potential took the relaxation's first steps, and DFT finished it. No distortion of lower symmetry was looked for, except any that an order of spins or orbitals brings, so the crystal may be unstable against one.", "The values with spin–orbit coupling rest on a further run, with no atom moved and the spins started along c. All the others leave it out.", "The hull is built from a list of measured and predicted phases of these elements, in the same method. Most of those were relaxed by a learned potential and then loosely by DFT, which in a few left the potential's cell as it was.", "The energies of the metals with a U, and of O₂, F₂ and Cl₂, each have a shift that is fitted to measured formation enthalpies.", "In our tests on fluorides of Cr and Co, the method favoured the metal's higher valence by about 0.2 eV per metal atom, which bears on the energy above the hull.", "The formation energy is relative to bcc Cs, bcc K, uranium's fitted energy and F₂'s fitted energy.", "Our list of phases has no other structure of this formula, so none was compared.", "The moments on uranium are the spins alone, without the orbital moment, which opposes the spin and is usually as large or larger. The real moments on uranium, and their order, may be quite different, or they may vanish.", "Uranium has no stable isotope, so this crystal is radioactive.", "The formation energy isn't corrected for spin–orbit coupling.", "In our tests on UO₂, CeO₂ and CeF₃, the gap in r²SCAN+U was about 1 to 3 eV too narrow (against the measured gaps in Chen and Kaltsoyannis, J. Phys. Chem. C 126, 11426, 2022; Lukens et al., Chemical Science, 2023; and Itoh et al., Journal of Luminescence, 2009).", "With spin–orbit coupling a gap in r²SCAN+U is usually too narrow, so it needn't be nearer the real one than the gap without.", "r²SCAN+U can choose the wrong magnetic order, or give one to a crystal that really has none."], "caution": "Some of these results are doubtful; see the notes after them.", "values": {"formation_energy_eV_per_atom": -3.467, "energy_above_hull_meV_per_atom": 10, "band_gap_eV": 1.71, "gap_is_direct": true, "least_direct_gap_eV": 1.71, "density_g_per_cm3": 4.47, "volume_Å3_per_atom": 18.61, "magnetic_order": "ferromagnetic", "kind_of_order_is_decided_in_this_method": false, "net_moment_μB_per_formula_unit": 1.0, "band_gap_with_spin_orbit_eV": 1.49, "dimensions_of_bonding": 3, "is_polar": false, "nearest_neighbours_Å": {"U–F": 2.2, "K–F": 2.74, "Cs–F": 2.97}, "neighbours": {"Cs": "8 F at 2.97 Å [distorted CsF₈ cube]", "K": "8 F at 2.74 Å [distorted KF₈ cube]", "U": "8 F at 2.20 Å [UF₈ cube]", "F": "1 U at 2.20 Å, 2 K at 2.74 Å and 1 Cs at 2.97 Å"}, "lowest_mixture_of_other_formulas": [{"formula": "K3UF8", "space_group": "I4/mmm", "share_of_atoms": 0.667, "formation_energy_eV_per_atom": -3.483, "structure_is_by_analogy": true}, {"formula": "Cs3UF8", "space_group": "P6_3mc", "share_of_atoms": 0.333, "formation_energy_eV_per_atom": -3.463, "structure_is_by_analogy": true}], "energy_above_that_mixture_meV_per_atom": 10}, "structure": {"cell": {"a": 6.329, "c": 11.152}, "sites": [["Cs", "2a", 0, 0, 0], ["K", "4d", 0, 0.5, 0.25], ["U", "2b", 0, 0, 0.5], ["F", "16m", 0.2004, 0.2004, 0.3855]], "relaxed_in": "r²SCAN+U (U = 1 eV on uranium)", "before_relaxation": {"source": "a calculated one, made by putting other elements into a structure from the Materials Project or the Crystallography Open Database and relaxing it with the learned potential PET-OMat", "space_group": "I4/mmm", "cell": {"a": 6.384, "c": 11.468}, "sites": [["Cs", "2a", 0, 0, 0], ["K", "4d", 0, 0.5, 0.25], ["U", "2b", 0, 0, 0.5], ["F", "16m", 0.1997, 0.1997, 0.3876]]}}, "notes_on_the_results": {"notes": ["The lowest orders that were compared lie within 1 meV per magnetic atom of each other, so in this method the crystal would order only below about 10 K, if at all, unless other pairs of spins couple more strongly.", "The magnetic order is undecided, since the lowest states are too close to rank with confidence.", "Occupations of the f shells' natural orbitals, out of 1 for each spin, with U = 1 eV on uranium: U, majority 0.99, 0.17, 0.12, 0.11 × 2, 0.08 × 2 and minority 0.18, 0.11, 0.10 × 2, 0.07 × 2, 0.06. These 5f orbitals are found without spin–orbit coupling, which would mix them, so the real states are combinations of them.", "The electrons with a U may settle in several states, and this is the lowest that a search found in this cell.", "The band gap is direct, at the zone-boundary point k = (0, 0, 1). Both edges of the gap belong to the majority spin. The valence bands are as high at the zone-boundary point k = (0.5, 0.5, 0), to within 0.01 eV. Here k is in the reciprocal axes of the conventional cell."]}, "run_times": {"relaxation_and_ground_state": ["r²SCAN+U single point, 14 runs: from 4 s (12 atoms, 3×3×3 k-mesh, spin-polarised, light settings) to 1.9 min (24 atoms, 108 k-points, spin-polarised) on 4 vCPUs, summing to 6.6 min.", "r²SCAN+U search for the lowest filling of the orbitals, 2 runs (12 atoms, 16 k-points, spin-polarised, light settings): 5 to 25 s each on 4 vCPUs (Intel Xeon).", "r²SCAN+U relaxation (12 atoms, 36 k-points, spin-polarised, 7 steps): 2.7 min on 4 vCPUs (AMD EPYC 7R43).", "r²SCAN+U single point with band energies, 3 runs (12 atoms, spin-polarised): from 18 s (32 k-points, bands at 10 k-points) to 37 s (6×6×6 k-mesh, bands at 42 k-points) on 4 vCPUs, summing to 82 s.", "r²SCAN+U+SOC single point with band energies, 2 runs (12 atoms, 32 k-points): 34 s (bands at 10 k-points) and 64 s (with a search for the band edges over many further k-points) on 16 vCPUs.", "Together these used 71 vCPU-minutes."]}}